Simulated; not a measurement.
{"formula": "SrAl2Ge2", "space_group": "P-3m1", "property": "phonon spectrum", "method": {"name": "harmonic phonons by finite displacements in r²SCAN", "program": "The DFT code for the forces and phonopy 4.13 for the interpolation, with our own scripts for the force constants and sums", "known_error": "In our tests on crystals that r²SCAN makes metals without moments, the entropy at 298 K was typically 2% from the measured one and at worst 13% too low (13 crystals), the highest optical frequency at Γ, without any longitudinal shift, typically 4% and at worst 14% (14), and the zone's boundary wasn't tested."}, "notes": ["The force constants are from frozen waves at 8 distinct wavevectors, on a superlattice that is at least 14 Å across.", "The electrons are smeared by 0.15 eV, which weakens any anomaly that comes from the Fermi surface.", "The sums over the modes are given whether or not the crystal survives to each temperature, and leave out anharmonicity, thermal expansion and the electrons' part.", "The k-points can move a metal's low modes far: in our tests a denser mesh raised one by half in one metal, and made a large imaginary one real in another.", "An instability that the Fermi surface causes between the calculated wavevectors could be missed, as could a weak one to a uniform strain.", "The Debye temperature is that of a Debye spectrum with the same mean frequency, and can lie far from the usual one, which rests on the sound waves.", "The dispersion's lines are in the reciprocal axes of the conventional cell, and run from Γ up to the wave that doubles the primitive cell. A point with * is interpolated, which is least sure for the lowest branches, and can make a real mode imaginary."], "caution": "Some of these results are doubtful; see the notes after them.", "values": {"has_imaginary_modes": false, "highest_frequency_cm-1": 334, "optical_frequencies_at_gamma_cm-1": [83, 83, 116, 116, 143, 177, 255, 294, 294, 302, 309, 309], "frequencies_at_zone_boundary_cm-1": {"A": [51, 51, 69, 69, 99, 116, 116, 117, 187, 258, 294, 294, 308, 312, 312], "L": [77, 82, 110, 119, 121, 142, 147, 182, 185, 242, 250, 273, 295, 314, 334], "M": [89, 99, 101, 113, 122, 125, 160, 178, 187, 241, 251, 272, 295, 311, 328]}, "dispersion_cm-1": {"(ζ, 0, 0)": {"ζ = 0": [0, 0, 0, 83, 83, 116, 116, 143, 177, 255, 294, 294, 302, 309, 309], "ζ = 1/8*": [35, 38, 65, 91, 103, 117, 121, 141, 177, 249, 284, 290, 305, 306, 315], "ζ = 1/4": [66, 67, 104, 109, 122, 123, 133, 152, 180, 240, 260, 279, 300, 316, 322], "ζ = 3/8*": [81, 92, 104, 110, 126, 127, 152, 171, 186, 236, 253, 272, 296, 313, 328], "ζ = 1/2": [89, 99, 101, 113, 122, 125, 160, 178, 187, 241, 251, 272, 295, 311, 328]}, "(ζ, ζ, 0)": {"ζ = 0": [0, 0, 0, 83, 83, 116, 116, 143, 177, 255, 294, 294, 302, 309, 309], "ζ = 1/6*": [68, 90, 111, 112, 129, 130, 132, 154, 180, 239, 253, 282, 301, 313, 315], "ζ = 1/4": [88, 100, 111, 127, 138, 148, 153, 168, 182, 232, 244, 273, 298, 303, 305], "ζ = 1/3*": [95, 103, 103, 141, 148, 148, 161, 177, 177, 234, 234, 268, 297, 297, 297], "ζ = 1/2": [89, 99, 101, 113, 122, 125, 160, 178, 187, 241, 251, 272, 295, 311, 328]}, "(0, 0, ζ)": {"ζ = 0": [0, 0, 0, 83, 83, 116, 116, 143, 177, 255, 294, 294, 302, 309, 309], "ζ = 1/8*": [17, 17, 30, 81, 81, 116, 116, 142, 178, 255, 294, 294, 303, 309, 309], "ζ = 1/4*": [32, 32, 59, 78, 78, 116, 116, 137, 181, 256, 294, 294, 305, 311, 311], "ζ = 3/8*": [45, 45, 73, 73, 84, 116, 116, 127, 185, 257, 294, 294, 307, 312, 312], "ζ = 1/2": [51, 51, 69, 69, 99, 116, 116, 117, 187, 258, 294, 294, 308, 312, 312]}}, "density_of_states": {"bin_width_cm-1": 20, "percent_of_modes": [0, 0, 1, 4, 11, 11, 12, 9, 6, 5, 0, 5, 7, 6, 8, 11, 3]}, "mean_frequency_cm-1": 188, "mean_frequency_by_element_cm-1": {"Sr": 113, "Al": 253, "Ge": 161}, "debye_temperature_of_the_mean_frequency_K": 361, "widest_gap_cm-1": 44, "branch_groups": [{"branches": 9, "range_cm-1": [0, 188], "kinetic_energy_percent": {"Ge": 55, "Sr": 33, "Al": 12}}, {"branches": 6, "range_cm-1": [232, 334], "kinetic_energy_percent": {"Al": 81, "Ge": 18}}], "zero_point_energy_meV_per_atom": 35.0, "vibrational_free_energy_meV_per_atom": {"50 K": 35, "100 K": 31, "200 K": 14, "298 K": -13, "600 K": -139, "1000 K": -366}, "vibrational_entropy_J_per_K_mol_atoms": {"50 K": 2.7, "100 K": 9.8, "200 K": 22.3, "298 K": 31.2, "600 K": 47.9, "1000 K": 60.5}, "isochoric_heat_capacity_J_per_K_mol_atoms": {"50 K": 6.2, "100 K": 14.4, "200 K": 21.1, "298 K": 23.0, "600 K": 24.4, "1000 K": 24.8}, "isochoric_specific_heat_at_298_K_J_per_g_K": 0.402, "mean_on_site_force_constant_N_per_m": {"Sr": 71, "Al": 110, "Ge": 130}, "rms_displacement_along_one_axis_at_298_K_Å": {"Sr": 0.093, "Al": 0.09, "Ge": 0.084}, "rms_displacement_along_one_axis_at_0_K_Å": {"Sr": 0.043, "Al": 0.054, "Ge": 0.042}, "rms_displacement_by_axis_at_298_K_Å": {"Sr": {"c": 0.095, "perpendicular to c": 0.092}, "Al": {"c": 0.092, "perpendicular to c": 0.089}, "Ge": {"c": 0.085, "perpendicular to c": 0.083}}}, "structure": {"cell": {"a": 4.226, "c": 7.472}, "sites": [["Sr", "1a", 0, 0, 0], ["Al", "2d", "1/3", "2/3", 0.3762], ["Ge", "2d", "1/3", "2/3", 0.7265]], "relaxed_in": "r²SCAN", "starting_structure": "a calculated one from the Materials Project"}, "ground_state": {"method": "r²SCAN", "program": "dft", "energy_above_hull_meV_per_atom": 0, "magnetic_order": "none"}, "notes_on_the_results": {"notes": ["The zone's boundary is listed only where a wave doubles the cell. The softest mode there has 50% of its kinetic energy on Ge, 38% on Sr and 12% on Al, and moves the atoms mostly perpendicular to c. Sr moves furthest.", "It's calculated as a metal, without LO–TO splitting, so if the real crystal has a gap, the top of each band of modes may be too low.", "The remaining notes are on the crystal's structure and ground state.", "Learned potentials relaxed some other structures of this formula and put them higher, and DFT didn't calculate them, so one may still be lower.", "The ground state's bands, in r²SCAN, touch or overlap only slightly, and that functional can close a real gap."]}, "run_times": {"this_property": ["r²SCAN single point, 41 runs: from 10 s (5 atoms, 864 k-points) to 58 s (20 atoms, 216 k-points) on 16 vCPUs (AMD EPYC), summing to 22 min.", "phonopy, phonon spectrum and thermal properties from given force constants (5 atoms): 1 s on 4 vCPUs (Intel Xeon).", "phonopy, phonon density of states from given force constants (5 atoms): 1 s on 4 vCPUs (Intel Xeon).", "phonopy, phonon dispersion from given force constants (5 atoms): 1 s on 4 vCPUs (Intel Xeon).", "Together these used 6.0 vCPU-hours."]}}